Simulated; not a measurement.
{"formula": "AgI", "space_group": "F-43m", "property": "relaxed structure and ground state", "method": {"name": "BLYP", "program": "dft", "in_general": "The crystal is relaxed with density functional theory in a plane-wave PAW code, using BLYP, a GGA functional, with spin. DFT starts from a learned potential's guess (PET-MAD or PET-OMat) where that lies near the starting structure, and from the starting structure too where the guess goes far. A few collinear magnetic orders are tried wherever a moment survives, and the relaxation keeps the starting symmetry unless such an order lowers it. All this is at 0 K, for perfectly ordered crystals, without zero-point energy, spin–orbit coupling, a Hubbard U or long-range dispersion forces.", "caveats": ["Spin–orbit coupling, which is left out, may narrow this gap. In our tests on 207 iodides, pooled over methods from PBE and r²SCAN to hybrids and G₀W₀, it took 0.2 eV off the gap in the median, and up to 0.5."]}, "structure": {"cell": {"a": 6.817}, "sites": [["Ag", "4a", 0, 0, 0], ["I", "4c", 0.25, 0.25, 0.25]], "relaxed_in": "BLYP", "starting_structure": "a measured one from the Crystallography Open Database", "before_relaxation": {"space_group": "F-43m", "cell": {"a": 6.499}, "sites": [["Ag", "4a", 0, 0, 0], ["I", "4c", 0.25, 0.25, 0.25]]}}, "values": {"volume_Å3_per_atom": 39.6, "density_g_per_cm3": 4.92, "formation_energy_eV_per_atom": -0.351, "band_gap_eV": 1.3, "least_direct_gap_eV": 1.3, "magnetic_order": "none"}, "measured": ["Measured at an unlisted temperature: a = 6.499 Å (Hull and Keen, Physical Review B, 1999; COD 9011693). The relaxed volume is 15.4% larger."], "notes_on_the_results": {"notes": ["Relaxed AgI: space group F-43m, 2 atoms in the primitive cell, 39.60 Å³ per atom, 4.92 g/cm³", "Neighbours: Ag has 4 I at 2.95 Å [AgI₄ tetrahedron]. I has 4 Ag at 2.95 Å.", "Formation energy: −0.351 eV per atom, from fcc Ag (space group Fm-3m) and solid I₂ (space group Cmce).", "Magnetism: no moments. No lower state came from starting with parallel or opposed spins.", "Band gap (BLYP): 1.30 eV, direct, at Γ. Spin–orbit coupling, which is left out, may narrow this gap. In our tests on 207 iodides, pooled over methods from PBE and r²SCAN to hybrids and G₀W₀, it took 0.2 eV off the gap in the median, and up to 0.5."]}, "run_times": {"this_calculation": ["BLYP single point, 3 runs: from 1 s (4 atoms, 32 k-points, spin-polarised, light settings) to 5 s (2 atoms, 5×5×5 k-mesh, spin-polarised) on 4 vCPUs, summing to 7 s.", "BLYP relaxation, 2 runs (2 atoms): 3 s (8×8×8 k-mesh, 4 steps) and 15 s (5×5×5 k-mesh, 7 steps) on 4 vCPUs.", "BLYP single point with band energies, 2 runs (2 atoms, 5×5×5 k-mesh): 1 s (bands at 47 k-points) and 1 s (bands at 2 k-points) on 4 vCPUs.", "Together these used 1.8 vCPU-minutes."]}}